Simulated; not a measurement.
{"material": "amorphous Ta₀.₆Hf₀.₄O₂.₃ on monolayer MoS₂", "family": "amorphous insulators on monolayer channels", "design": {"channel": "MoS2", "host": "Ta", "guest": "Hf", "share": 0.4, "nitrogen": 0}, "what": "one periodic stack of amorphous Ta₀.₆Hf₀.₄O₂.₃ and monolayer MoS₂, with two interfaces", "formula": "Hf13Mo12Ta20H8O80S24", "method": "A stack is periodic, with one perfect trigonal prismatic sheet of 12 formula units between the two faces of a film of the insulator. The film was melted and quenched alone by the learned potential PET-MAD, with every mass set to 25 u, and four hydrogens on each face, which extra anions balance (two H₂O in an oxide). Restraints kept it within 21 Å, the anions apart, and each hydrogen on an anion near its face. That potential, with D3's dispersion, laid the sheet on the film and set the stack's height. Then r²SCAN+rVV10 relaxed its atoms for up to about eight steps at Γ, and r²SCAN at one other k-point lined up the sheet and the film's middle by the potentials at their atoms. The insulator's edges are medians over 6 cells of the glass alone, which PET-MAD quenched and r²SCAN relaxed. They are from PBE0 with 1/ε∞ of exact exchange, in one snapshot of PET-MAD's zero-point and 300 K vibrations. The sheet is cut from the 2H crystal, as r²SCAN+rVV10 relaxes that. Its edges are the free sheet's in HSE06, each moved as spin–orbit coupling moves r²SCAN's. The code is our DFT code, but for the crystal, the spin–orbit shifts and the glass's ε∞, which are VASP's.", "check_against_measurements": {"summary": "This method failed its check, against 20 barriers for holes by photoemission on MoS₂ and WS₂ of one or more layers. A change of insulator was 1.31 eV off (root mean square), where 0.5 was allowed and predicting no change gives 1.28. The values were 1.0 eV off, and the worst, one each of TiO₂ and ZnO, 2.5 eV. Three changes of channel on silica were 0.95 eV off, against 0.57. Six conduction edges by internal photoemission were from 0.4 eV too low to 1.4 eV too high. These figures are from before hydrogen was tethered to the anions in the melt. The channel's gap, which the barrier for electrons subtracts, is unchecked, as are the density, the permittivity and the bonds.", "properties": {}}, "caveats": ["The barriers rest on the dipoles of the film's faces, which the potential and the assumed amount of hydrogen set, and the standard errors leave that out. The potential feels no long-range field, and nothing keeps a film unpolarised. So a stack's barriers are for the film's middle, between faces whose own can differ by 2 eV. An insulator that is grown on a sheet may meet it quite differently, and its screening of the sheet's gap isn't included.", "A stack has a gap if r²SCAN gives it over 0.3 eV at its one k-point. The others are averaged in, and the mean is unsound if they are the majority.", "By our own rule, a cell is partly crystallised if its cations' strongest Bragg peak is over half a perfect crystal's. Glassy ones have 0.15 to 0.4 of it, and some lie between.", "The hybrid's gaps of these glasses can miss those of real films by about 2 eV either way. Silica's is 9.9 eV against a measured 8.9 (Afanas'ev and Stesmans, 2000).", "The quick quench leaves defects in some films, such as molecules of water, or silicon with under four anions."], "this_stack": {"electron_barrier_ev": 1.582, "hole_barrier_ev": 1.961, "r2scan_gap_at_one_k_point_ev": 2.14}, "mean_of_all_stacks": {"electron_barrier_ev": 1.571, "hole_barrier_ev": 1.972, "percent_with_a_gap": 100.0}, "partly_crystallised": false, "strongest_bragg_peak_of_the_cations": 0.307, "closest_pair_across_without_hydrogen": {"atoms": "S–O", "angstrom": 2.95}, "hydrogens_on_no_anion": 0, "oxygens_with_two_or_more_hydrogens": 0, "quench_ps": 14.1, "structure_from_learned_potential": {"lattice_angstrom": [[11.0, 0.0, 0.0], [-5.5, 9.526, 0.0], [0.0, 0.0, 26.656]], "sites_fractional": [["Mo", 0.1707, 0.6677, 0.0628], ["S", 0.8375, 0.3354, 0.0046], ["S", 0.8394, 0.3361, 0.1212], ["Mo", 0.3378, 0.0024, 0.063], ["S", 0.0038, 0.6683, 0.0047], ["S", 0.0036, 0.6686, 0.1209], ["Mo", 0.1708, 0.1683, 0.063], ["S", 0.8378, 0.8348, 0.0048], ["S", 0.8378, 0.8353, 0.1214], ["Mo", 0.3377, 0.5012, 0.0626], ["S", 0.0048, 0.1678, 0.0046], ["S", 0.0046, 0.1689, 0.1212], ["Mo", 0.5042, 0.8347, 0.0629], ["S", 0.1712, 0.5014, 0.0041], ["S", 0.1708, 0.4999, 0.1204], ["Mo", 0.5047, 0.3361, 0.0636], ["S", 0.1709, 0.0019, 0.0047], ["S", 0.1709, 0.0021, 0.1213], ["Mo", 0.6714, 0.6684, 0.0631], ["S", 0.3382, 0.3347, 0.0048], ["S", 0.3372, 0.3355, 0.1214], ["Mo", 0.839, 0.0018, 0.0631], ["S", 0.5049, 0.6685, 0.0045], ["S", 0.5039, 0.6682, 0.1212], ["Mo", 0.6718, 0.1696, 0.0632], ["S", 0.3376, 0.8353, 0.0046], ["S", 0.3382, 0.8359, 0.121], ["Mo", 0.8372, 0.5014, 0.063], ["S", 0.5047, 0.1708, 0.0054], ["S", 0.5047, 0.1691, 0.1217], ["Mo", 0.004, 0.8353, 0.063], ["S", 0.6707, 0.5017, 0.0049], ["S", 0.6718, 0.5026, 0.1216], ["Mo", 0.0043, 0.3342, 0.0625], ["S", 0.6722, 0.0022, 0.0053], ["S", 0.6713, 0.0019, 0.1211], ["O", 0.9921, 0.1012, 0.7502], ["Hf", 0.2663, 0.0913, 0.674], ["O", 0.7745, 0.3191, 0.2437], ["O", 0.1311, 0.3375, 0.3656], ["O", 0.2839, 0.6733, 0.3646], ["O", 0.5126, 0.101, 0.3525], ["Ta", 0.4667, 0.9994, 0.841], ["O", 0.5259, 0.0387, 0.9081], ["O", 0.0796, 0.358, 0.6183], ["O", 0.1206, 0.4172, 0.7289], ["Ta", 0.1827, 0.9619, 0.4291], ["O", 0.0844, 0.9297, 0.712], ["Ta", 0.7309, 0.6811, 0.4849], ["O", 0.8608, 0.2744, 0.568], ["O", 0.8092, 0.3271, 0.3571], ["O", 0.5885, 0.7303, 0.518], ["O", 0.0371, 0.6506, 0.7554], ["Ta", 0.3747, 0.8222, 0.6693], ["O", 0.3011, 0.1282, 0.3912], ["Ta", 0.9179, 0.9044, 0.7515], ["O", 0.3063, 0.9397, 0.6503], ["O", 0.8379, 0.7517, 0.5478], ["Ta", 0.5209, 0.359, 0.613], ["O", 0.4593, 0.2678, 0.6801], ["O", 0.5787, 0.8622, 0.3721], ["O", 0.9991, 0.8598, 0.802], ["O", 0.3804, 0.8604, 0.2895], ["Hf", 0.2157, 0.6748, 0.4384], ["O", 0.4898, 0.8401, 0.832], ["O", 0.1806, 0.9004, 0.5573], ["Ta", 0.792, 0.1451, 0.5022], ["O", 0.0952, 0.7791, 0.2995], ["Hf", 0.0092, 0.7129, 0.5379], ["O", 0.5034, 0.46, 0.5583], ["O", 0.2753, 0.9152, 0.834], ["O", 0.2665, 0.4905, 0.5448], ["O", 0.1875, 0.6489, 0.2135], ["O", 0.5947, 0.347, 0.3073], ["O", 0.0307, 0.5103, 0.4261], ["Hf", 0.9659, 0.294, 0.3272], ["O", 0.7541, 0.269, 0.4706], ["O", 0.9118, 0.4211, 0.6777], ["O", 0.8137, 0.0137, 0.5613], ["Ta", 0.6254, 0.8611, 0.5691], ["O", 0.8393, 0.1337, 0.6525], ["Hf", 0.3138, 0.4961, 0.3674], ["O", 0.0106, 0.415, 0.8156], ["O", 0.3077, 0.8823, 0.405], ["Hf", 0.2207, 0.11, 0.5307], ["Ta", 0.4828, 0.2706, 0.3677], ["O", 0.5682, 0.0501, 0.7772], ["O", 0.8106, 0.8304, 0.3336], ["O", 0.7475, 0.9018, 0.7776], ["Ta", 0.2149, 0.4372, 0.6704], ["Hf", 0.8269, 0.7288, 0.63], ["O", 0.3498, 0.0584, 0.4884], ["O", 0.2655, 0.6252, 0.6558], ["O", 0.4297, 0.4103, 0.3597], ["O", 0.5596, 0.8984, 0.6928], ["O", 0.0551, 0.5552, 0.5331], ["O", 0.336, 0.0732, 0.7428], ["O", 0.8459, 0.5792, 0.367], ["O", 0.777, 0.0254, 0.4491], ["Hf", 0.576, 0.5629, 0.7157], ["O", 0.5159, 0.203, 0.8274], ["Ta", 0.4397, 0.9117, 0.3535], ["O", 0.6428, 0.1908, 0.6859], ["O", 0.7992, 0.8063, 0.4337], ["O", 0.7732, 0.3657, 0.7644], ["Hf", 0.3802, 0.9317, 0.5349], ["O", 0.6533, 0.3106, 0.5973], ["O", 0.0043, 0.4906, 0.3003], ["O", 0.7901, 0.7389, 0.7096], ["O", 0.3431, 0.7729, 0.4977], ["O", 0.9982, 0.2765, 0.4911], ["O", 0.8346, 0.5835, 0.4804], ["O", 0.0431, 0.8791, 0.3806], ["O", 0.0932, 0.1767, 0.5614], ["O", 0.6625, 0.7751, 0.6203], ["O", 0.3987, 0.4676, 0.6706], ["O", 0.3201, 0.8087, 0.7379], ["Ta", 0.3967, 0.4787, 0.5], ["O", 0.5998, 0.0226, 0.5296], ["Ta", 0.9848, 0.1175, 0.6197], ["Ta", 0.9624, 0.4586, 0.7522], ["O", 0.5635, 0.5386, 0.4587], ["Ta", 0.7686, 0.9287, 0.3855], ["O", 0.5615, 0.4231, 0.7606], ["O", 0.3421, 0.1818, 0.597], ["O", 0.9599, 0.943, 0.6321], ["O", 0.32, 0.5442, 0.4436], ["O", 0.6588, 0.5303, 0.6487], ["O", 0.6078, 0.3476, 0.417], ["O", 0.1118, 0.7772, 0.4658], ["O", 0.8591, 0.0939, 0.3515], ["Ta", 0.7893, 0.4349, 0.2983], ["Hf", 0.1762, 0.8628, 0.7663], ["Hf", 0.5591, 0.2387, 0.7471], ["O", 0.1501, 0.2042, 0.6669], ["O", 0.3071, 0.2919, 0.4895], ["O", 0.4977, 0.6696, 0.7504], ["Ta", 0.9257, 0.7449, 0.3296], ["O", 0.0848, 0.0088, 0.4754], ["O", 0.9567, 0.6668, 0.61], ["Hf", 0.1921, 0.6679, 0.2859], ["Ta", 0.0656, 0.3961, 0.5457], ["Ta", 0.5659, 0.861, 0.7646], ["O", 0.8289, 0.6123, 0.2733], ["O", 0.9809, 0.2431, 0.257], ["O", 0.4545, 0.8499, 0.5967], ["O", 0.3045, 0.5482, 0.2907], ["Hf", 0.8275, 0.4374, 0.4254], ["Ta", 0.7849, 0.2724, 0.6401], ["H", 0.1206, 0.656, 0.1923], ["H", 0.846, 0.2967, 0.2335], ["H", 0.3231, 0.5058, 0.2625], ["H", 0.0488, 0.3018, 0.2324], ["H", 0.5898, 0.0247, 0.9289], ["H", 0.5059, 0.2687, 0.8481], ["H", 0.0678, 0.1656, 0.7286], ["H", 0.0888, 0.4004, 0.8204]]}, "structure_after_r2scan": {"lattice_angstrom": [[11.0, 0.0, 0.0], [-5.5, 9.526, 0.0], [0.0, 0.0, 26.656]], "sites_fractional": [["Mo", 0.194, 0.6867, 0.0613], ["S", 0.8597, 0.3537, 0.0026], ["S", 0.8616, 0.3543, 0.1198], ["Mo", 0.3606, 0.0204, 0.0615], ["S", 0.027, 0.6872, 0.0028], ["S", 0.0264, 0.6873, 0.1192], ["Mo", 0.1941, 0.1872, 0.0612], ["S", 0.8606, 0.854, 0.0027], ["S", 0.8608, 0.8544, 0.12], ["Mo", 0.3607, 0.5204, 0.0608], ["S", 0.0274, 0.1866, 0.0025], ["S", 0.0275, 0.1877, 0.1198], ["Mo", 0.5265, 0.8536, 0.0614], ["S", 0.1941, 0.5206, 0.0022], ["S", 0.194, 0.5187, 0.119], ["Mo", 0.5273, 0.3544, 0.0619], ["S", 0.1944, 0.0206, 0.0027], ["S", 0.1938, 0.0207, 0.12], ["Mo", 0.6942, 0.6876, 0.0614], ["S", 0.3612, 0.3536, 0.0027], ["S", 0.36, 0.3542, 0.12], ["Mo", 0.8609, 0.0206, 0.0614], ["S", 0.5277, 0.6878, 0.0027], ["S", 0.5267, 0.6869, 0.1199], ["Mo", 0.6937, 0.1878, 0.0617], ["S", 0.3596, 0.8532, 0.003], ["S", 0.3601, 0.8533, 0.1201], ["Mo", 0.8599, 0.5201, 0.0612], ["S", 0.527, 0.1887, 0.0035], ["S", 0.5271, 0.1872, 0.1205], ["Mo", 0.0272, 0.8546, 0.0612], ["S", 0.6934, 0.5205, 0.0029], ["S", 0.6943, 0.5211, 0.1202], ["Mo", 0.0272, 0.3535, 0.0607], ["S", 0.6939, 0.0209, 0.0033], ["S", 0.6938, 0.0205, 0.12], ["O", 0.9929, 0.0949, 0.7512], ["Hf", 0.2556, 0.0828, 0.6742], ["O", 0.7766, 0.3141, 0.2456], ["O", 0.1309, 0.3399, 0.366], ["O", 0.2792, 0.6727, 0.3656], ["O", 0.5049, 0.0964, 0.3534], ["Ta", 0.4601, 0.9946, 0.8412], ["O", 0.5217, 0.0312, 0.9079], ["O", 0.0703, 0.3536, 0.6189], ["O", 0.1111, 0.4083, 0.7282], ["Ta", 0.1759, 0.9573, 0.4295], ["O", 0.0753, 0.9166, 0.7119], ["Ta", 0.7228, 0.6738, 0.4853], ["O", 0.8524, 0.267, 0.5687], ["O", 0.8056, 0.3213, 0.3583], ["O", 0.5804, 0.7226, 0.5187], ["O", 0.0295, 0.6414, 0.7586], ["Ta", 0.366, 0.8155, 0.6697], ["O", 0.2955, 0.125, 0.3926], ["Ta", 0.9115, 0.8978, 0.7516], ["O", 0.3013, 0.9359, 0.6498], ["O", 0.829, 0.7435, 0.5486], ["Ta", 0.5101, 0.3527, 0.6141], ["O", 0.4498, 0.2576, 0.6804], ["O", 0.5756, 0.8604, 0.3713], ["O", 0.99, 0.8529, 0.8026], ["O", 0.3737, 0.8572, 0.2902], ["Hf", 0.2112, 0.6722, 0.4395], ["O", 0.4816, 0.8336, 0.8311], ["O", 0.1701, 0.8964, 0.558], ["Ta", 0.7835, 0.1387, 0.5026], ["O", 0.0896, 0.776, 0.2998], ["Hf", 0.0009, 0.7072, 0.5381], ["O", 0.4935, 0.4532, 0.5589], ["O", 0.2683, 0.9088, 0.8349], ["O", 0.2582, 0.4853, 0.5452], ["O", 0.1777, 0.6473, 0.2141], ["O", 0.5926, 0.3418, 0.3081], ["O", 0.0261, 0.5067, 0.428], ["Hf", 0.9637, 0.2902, 0.3286], ["O", 0.7465, 0.2632, 0.471], ["O", 0.9021, 0.4175, 0.6782], ["O", 0.806, 0.0067, 0.5625], ["Ta", 0.6163, 0.8537, 0.5698], ["O", 0.8307, 0.1294, 0.6536], ["Hf", 0.3133, 0.4971, 0.3674], ["O", 0.9959, 0.3944, 0.8153], ["O", 0.3023, 0.8802, 0.4064], ["Hf", 0.2117, 0.1049, 0.5309], ["Ta", 0.4775, 0.2667, 0.3681], ["O", 0.5599, 0.044, 0.7774], ["O", 0.8037, 0.8256, 0.3333], ["O", 0.7396, 0.896, 0.7763], ["Ta", 0.2078, 0.4282, 0.6702], ["Hf", 0.8202, 0.7229, 0.6304], ["O", 0.3429, 0.0552, 0.4904], ["O", 0.2615, 0.6178, 0.6564], ["O", 0.4253, 0.4072, 0.3589], ["O", 0.5508, 0.8941, 0.6929], ["O", 0.0454, 0.5482, 0.534], ["O", 0.3254, 0.0652, 0.7433], ["O", 0.8433, 0.5743, 0.367], ["O", 0.7658, 0.0157, 0.4506], ["Hf", 0.5697, 0.5581, 0.715], ["O", 0.5065, 0.1971, 0.8274], ["Ta", 0.4332, 0.9068, 0.3541], ["O", 0.6343, 0.185, 0.6863], ["O", 0.7914, 0.7986, 0.4338], ["O", 0.7641, 0.3584, 0.7647], ["Hf", 0.372, 0.9282, 0.5372], ["O", 0.6424, 0.3035, 0.5979], ["O", 0.0016, 0.4878, 0.3028], ["O", 0.7831, 0.732, 0.7098], ["O", 0.3355, 0.7701, 0.4997], ["O", 0.9887, 0.2688, 0.4916], ["O", 0.8285, 0.5781, 0.4806], ["O", 0.0363, 0.874, 0.3811], ["O", 0.0853, 0.1749, 0.562], ["O", 0.6533, 0.7678, 0.621], ["O", 0.3929, 0.4577, 0.6693], ["O", 0.3105, 0.8012, 0.7382], ["Ta", 0.3889, 0.4738, 0.5004], ["O", 0.5922, 0.0173, 0.5312], ["Ta", 0.9725, 0.1112, 0.6192], ["Ta", 0.9533, 0.4497, 0.753], ["O", 0.556, 0.5306, 0.4594], ["Ta", 0.7641, 0.9235, 0.3861], ["O", 0.5538, 0.4179, 0.7597], ["O", 0.3308, 0.1755, 0.5978], ["O", 0.9511, 0.9385, 0.6335], ["O", 0.3172, 0.5434, 0.4437], ["O", 0.6532, 0.5238, 0.6488], ["O", 0.6026, 0.345, 0.4171], ["O", 0.1061, 0.7733, 0.4669], ["O", 0.8641, 0.0925, 0.3556], ["Ta", 0.7873, 0.4307, 0.2992], ["Hf", 0.1676, 0.8548, 0.7679], ["Hf", 0.5491, 0.2323, 0.7473], ["O", 0.1409, 0.1989, 0.667], ["O", 0.2977, 0.2875, 0.4894], ["O", 0.4882, 0.663, 0.749], ["Ta", 0.9191, 0.7399, 0.3294], ["O", 0.0768, 0.0035, 0.476], ["O", 0.9522, 0.6641, 0.6108], ["Hf", 0.1867, 0.6657, 0.286], ["Ta", 0.0574, 0.3894, 0.5462], ["Ta", 0.5569, 0.8534, 0.7646], ["O", 0.8233, 0.6067, 0.2737], ["O", 0.9757, 0.2371, 0.2589], ["O", 0.4466, 0.8431, 0.5978], ["O", 0.3039, 0.5503, 0.2913], ["Hf", 0.8225, 0.4318, 0.4259], ["Ta", 0.776, 0.2683, 0.6407], ["H", 0.1154, 0.6586, 0.1917], ["H", 0.8472, 0.2905, 0.235], ["H", 0.3256, 0.512, 0.2625], ["H", 0.0483, 0.2649, 0.2341], ["H", 0.6055, 0.0504, 0.9262], ["H", 0.496, 0.2618, 0.8487], ["H", 0.0576, 0.1605, 0.7266], ["H", 0.0699, 0.3728, 0.819]]}, "definitions": "The barrier for holes is the channel's valence edge less the insulator's, and that for electrons is the insulator's conduction edge less the channel's. By our own rule, the glass's valence edge passes over one filled level for every 20 anions, which in oxides usually puts it 0.2 to 0.7 eV under the highest, and with nitrogen can put it further. Its conduction edge passes over up to as many empty levels that are spread over fewer than ten atoms.", "run_times": ["r²SCAN and HSE06 on the channel in our DFT code, 2 runs (3 to 12 atoms): 8 to 30 s each on 16 vCPUs (AMD EPYC, Intel Xeon).", "melt, quench and vibrations of the glass with PET-MAD, 6 runs (99 atoms): 2,014 to 2,420 s each on 4 vCPUs (AMD EPYC).", "r²SCAN relaxation of the glass in our DFT code, 6 runs (99 atoms): 110 to 450 s each on 16 vCPUs (AMD EPYC, Intel Xeon).", "levels of the glass in our DFT code, once with HSE06 and twice with dielectric-dependent PBE0, 6 runs (99 atoms): 310 to 580 s each on 16 vCPUs (AMD EPYC, Intel Xeon).", "melt and quench of the film with PET-MAD, 16 runs (121 atoms): 1,759 to 2,041 s each on 4 vCPUs (AMD EPYC).", "relaxation of the sheet on the film with PET-MAD and D3, 16 runs (157 atoms): 407 to 778 s each on 4 vCPUs (AMD EPYC, Intel Xeon).", "r²SCAN+rVV10 relaxation of the stack in our DFT code, 16 runs (157 atoms): 81 to 252 s each on 16 vCPUs (AMD EPYC, Intel Xeon)."]}